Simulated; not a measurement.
{"formula": "AuI", "space_group": "P4_2/ncm", "property": "a calculation that gave no result", "of": "relaxed structure and ground state", "method": {"name": "AM05", "program": "VASP 6.6.1", "in_general": "The crystal is relaxed with density functional theory in VASP, a plane-wave PAW code, using AM05, a GGA functional, with spin. DFT starts from a learned potential's guess (PET-MAD or PET-OMat) where that lies near the starting structure, and from the starting structure too where the guess goes far. A few collinear magnetic orders are tried wherever a moment survives, and the relaxation keeps the starting symmetry unless such an order lowers it. All this is at 0 K, for perfectly ordered crystals, without zero-point energy, spin–orbit coupling, a Hubbard U or long-range dispersion forces. VASP gives the energies, forces and stresses, and our own optimiser moves the atoms and the cell, with the stress corrected for the finite cutoff."}, "notes": ["Its times may leave out other runs that it had begun."], "structure": {"relaxed_in": null, "starting_structure": "a measured one from the Crystallography Open Database", "before_relaxation": {"space_group": "P4_2/ncm", "origin_choice": 2, "cell": {"a": 4.35, "c": 13.73}, "sites": [["Au", "4c", 0, 0, 0.5], ["I", "4e", 0.25, 0.25, 0.153]]}}, "notes_on_the_results": {"notes": ["The electrons did not reach self-consistency."]}, "run_times": {"this_calculation": ["VASP, AM05 single point (8 atoms, 18 k-points, spin-polarised, light settings): 28 s on 16 vCPUs (AMD EPYC).", "The learned potential PET-OMat, finite-difference Hessian to precondition DFT's relaxation, 2 runs (8 atoms): 7 to 11 s each on 4 vCPUs.", "VASP, AM05 relaxation (8 atoms, 18 k-points, 24 steps): 9.8 min on 16 vCPUs (Intel Xeon).", "VASP, AM05 relaxation, with its SCF unconverged, 2 runs (8 atoms, 25 k-points): 16 to 17 min each on 16 vCPUs.", "VASP, check of an input that wasn't run, unfinished: 3 s on 16 vCPUs (AMD EPYC).", "Together these used 11 vCPU-hours."]}}